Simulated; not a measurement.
{"formula": "LaUO2Cl2", "space_group": "P4mm", "property": "effective masses", "method": {"name": "r²SCAN+U without spin–orbit coupling or phonons, as the bare bands' conductivity masses, averaged over each edge's carriers at 300 K", "program": "The DFT code and BoltzTraP2 26.3.1"}, "notes": ["A carrier's mass is the harmonic mean over directions.", "The distance to the next band is the least at one k-point, among the states within 0.1 eV of the edge.", "The moments are held in their order, which a real crystal may have lost at 300 K. Another order, even of nearly the same energy, can halve or double a heavy mass.", "Values are capped at 50 mₑ. A heavier mass is only rough, and the interpolation's noise can make it far too light.", "These masses can depend strongly on the U, and with the same U two codes differed by a quarter in one of our tests. Real carriers in such a crystal may hop as small polarons, which are left out.", "In reality an actinide's 5f bands are much changed by spin–orbit coupling and by correlation, which are left out, so the figures for any edge that is made of them are only a rough guide.", "The remaining notes are on the crystal's structure and ground state.", "The ground state's moments on uranium are the spins alone, without the orbital moments that spin–orbit coupling brings. The real moments on uranium, and their order, may be quite different, or they may vanish.", "In our tests on UO₂, CeO₂ and CeF₃, the gap in r²SCAN+U was about 1 to 3 eV too narrow (against the measured gaps in Chen and Kaltsoyannis, J. Phys. Chem. C 126, 11426, 2022; Lukens et al., Chemical Science, 2023; and Itoh et al., Journal of Luminescence, 2009).", "With spin–orbit coupling a gap in r²SCAN+U is usually too narrow, so it needn't be nearer the real one than the gap without.", "r²SCAN+U can choose the wrong magnetic order, or give one to a crystal that really has none."], "caution": "Some of these results are doubtful; see the notes after them.", "structure": {"cell": {"a": 4.082, "c": 6.929}, "sites": [["La", "1a", 0, 0, 0], ["U", "1b", 0.5, 0.5, 0.3555], ["O", "2c", 0.5, 0, 0.18], ["Cl", "1a", 0, 0, 0.5461], ["Cl", "1b", 0.5, 0.5, 0.8105]], "relaxed_in": "r²SCAN+U (U = 1 eV on uranium)", "starting_structure": "a calculated one from the Open Quantum Materials Database"}, "values": {"electron_mass_mₑ": 1.3, "electron_masses_by_direction_mₑ": {"in the ab plane": 0.99, "along c": 3.4}, "electron_density_of_states_mass_mₑ": 1.4, "effective_density_of_conduction_states_at_300_K_per_cm3": 4.2e+19, "distance_to_the_next_conduction_band_of_its_spin_eV": 0.68, "hole_mass_mₑ": 13, "hole_masses_by_direction_mₑ": {"in the ab plane": 8.9, "along c": "over 50"}, "hole_density_of_states_mass_mₑ": 12, "effective_density_of_valence_states_at_300_K_per_cm3": 1.1e+21, "distance_to_the_next_valence_band_of_its_spin_eV": 0.22}, "ground_state": {"method": "r²SCAN+U", "program": "dft", "energy_above_hull_meV_per_atom": 0, "magnetic_order": "antiferromagnetic"}, "notes_on_the_results": {"notes": ["Holes: 8.93 mₑ in the ab plane and 1600 along c, with a harmonic mean of 13.4. Their density-of-states mass, with all bands and valleys, is 12.2 mₑ. At the edge's own wavevector, the next band of its spin lies 0.34 eV lower. Among the states within 0.1 eV of the edge, that vertical distance falls to about 0.22 eV.", "The gap of these bands, 1.13 eV, is well under HSE06's, 2.04, so their edges may be other states than the real ones, or have other shapes.", "The magnetic cell is twice as large as the crystal's primitive cell. That folds the bands, so the next band can be the same one, brought from another wavevector."], "on_the_method": {"known_error": "We have no test on magnets or on bands as narrow as its holes', whose masses depend strongly on the functional and the U, and whose real carriers often hop as small polarons."}}, "run_times": {"this_property": ["r²SCAN+U single point with band energies, 5 runs (12 atoms, 200 k-points, spin-polarised): from 42 s (bands at 27 k-points) to 2.4 min (bands at 320 k-points) on 16 vCPUs (Intel Xeon), summing to 8.8 min.", "BoltzTraP2, band interpolation and Boltzmann transport (12 atoms, 8 bands, 200 irreducible k-points): 4 s on 4 vCPUs (AMD EPYC).", "Together these used 2.3 vCPU-hours."]}}